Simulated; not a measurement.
{"material": "In(101) on NbSi₂(0001) (C40 structure)", "family": "metal films on silicides and a germanide", "design": {"metal": "In(101)", "substrate": "NbSi2(0001)"}, "interface": "In(101) on NbSi₂(0001) (C40 structure)", "metal_structure": "body-centred tetragonal", "model": "A clean film on a clean face, at 0 K. It is strained to a common cell with at least six of its atoms to a layer, and never to a smaller one or a multiple of that, even where the two lattices match, so it usually meets the face at many different sites. The work of adhesion is the work to part them, or twice the metal's surface energy if that is less. The contact angle follows from it by the Young–Dupré equation.", "method": "r²SCAN+rVV10 with PAW at 450 eV, in the DFT code. The learned potential PET-MAD searched for the face's reconstruction and the film's placing, and DFT relaxed the lowest that it found, with the ceramic's lower half held and the film's outer layers rigid. There is no dipole correction. Each material's crystal and surface energy, and an insulator's band edges, were calculated once beforehand, and aren't among this design's timed runs.", "check_against_measurements": {"summary": "No measurement of wetting was found for these crystals, so the values are unchecked. On insulating oxides and halides, the same method's changes were 0.73 J/m² off, against 0.84 for predicting none.", "properties": {}}, "known_limit": "The work to part is the strained film's, while the metal's surface energy is the unstrained one. The contact angle, the cap on the work of adhesion and any interface energy therefore mix the two, and may be biased where the strain changes the film's area by over 5%, as it does in this cell. The size of that bias wasn't calculated.", "work_of_adhesion_J_per_m2": 1.03, "work_to_part_J_per_m2": 1.92, "work_to_part_before_sides_relax_J_per_m2": 2.09, "work_to_part_by_PET_MAD_J_per_m2": 1.64, "given_back_as_sides_relax_J_per_m2": {"film": 0.07, "ceramic": 0.1}, "contact_angle_degrees": 0, "metal_surface_energy_J_per_m2": 0.52, "ceramic_surface_energy_mean_of_both_faces_J_per_m2": 2.64, "first_layer_above_highest_ceramic_atom_angstrom": 2.4, "first_layer_to_nearest_ceramic_atom": {"In–Nb": {"least_angstrom": 2.89, "mean_angstrom": 3.12, "film_atoms": 9, "film_atoms_near_the_least": 6, "near_means_within_angstrom": 0.35}, "In–Si": {"least_angstrom": 2.64, "mean_angstrom": 2.84, "film_atoms": 9, "film_atoms_near_the_least": 6, "near_means_within_angstrom": 0.35}}, "in_the_top_angstrom_of_a_cell_of_the_bare_face": "2 Si and 1 Nb", "area_angstrom2": 79.3, "film_principal_strains": [-0.0122, -0.0614], "angle_as_laid_between_film_shortest_in_plane_bond_and_face_shortest_repeat_degrees": 0.0, "k_mesh": [3, 3, 1], "crystals": ["NbSi₂ is indexed in P6222, with a = 4.783 Å, c = 6.579 Å, as DFT relaxed it. It started from the Crystallography Open Database's entry 1532204, which PET-MAD relaxed first."], "structure_relaxed_by_PET_MAD": {"cell_angstrom": [[9.567, 0.0, 0.0], [-4.783, 8.285, 0.0], [0.0, 0.0, 33.312]], "elements": ["Nb", "Nb", "Nb", "Nb", "Si", "Si", "Si", "Si", "Si", "Si", "Si", "Si", "Nb", "Nb", "Nb", "Nb", "Si", "Si", "Si", "Si", "Si", "Si", "Si", "Si", "Nb", "Nb", "Nb", "Nb", "Si", "Si", "Si", "Si", "Si", "Si", "Si", "Si", "Nb", "Nb", "Nb", "Nb", "Si", "Si", "Si", "Si", "Si", "Si", "Si", "Si", "Nb", "Nb", "Nb", "Nb", "Si", "Si", "Si", "Si", "Si", "Si", "Si", "Si", "Nb", "Nb", "Nb", "Nb", "Si", "Si", "Si", "Si", "Si", "Si", "Si", "Si", "In", "In", "In", "In", "In", "In", "In", "In", "In", "In", "In", "In", "In", "In", "In", "In", "In", "In", "In", "In", "In", "In", "In", "In", "In", "In", "In", "In", "In", "In", "In", "In", "In", "In", "In", "In"], "positions_angstrom": [[1.197, 2.074, 5.577], [-1.195, 6.216, 5.577], [5.98, 2.074, 5.577], [3.588, 6.216, 5.577], [3.56, 0.678, 5.501], [1.168, 4.82, 5.501], [8.343, 0.678, 5.501], [5.952, 4.82, 5.501], [-1.166, 3.471, 5.5], [-3.558, 7.613, 5.5], [3.618, 3.471, 5.5], [1.226, 7.613, 5.5], [-1.196, 2.073, 7.74], [-3.588, 6.215, 7.74], [3.588, 2.073, 7.74], [1.196, 6.215, 7.74], [1.266, 3.479, 7.698], [-1.125, 7.622, 7.698], [6.05, 3.479, 7.698], [3.658, 7.622, 7.698], [1.125, 0.667, 7.698], [-1.267, 4.809, 7.698], [5.908, 0.667, 7.698], [3.516, 4.809, 7.698], [2.392, 0.0, 9.91], [0.0, 4.142, 9.91], [7.175, 0.0, 9.91], [4.783, 4.142, 9.91], [-0.0, 1.315, 9.91], [-2.392, 5.458, 9.91], [4.783, 1.315, 9.91], [2.392, 5.458, 9.91], [2.392, 2.828, 9.91], [0.0, 6.97, 9.91], [7.175, 2.828, 9.91], [4.783, 6.97, 9.91], [1.196, 2.064, 12.114], [-1.196, 6.209, 12.111], [5.979, 2.07, 12.112], [3.591, 6.211, 12.11], [3.645, 0.651, 12.097], [1.255, 4.789, 12.094], [8.429, 0.655, 12.101], [6.038, 4.787, 12.103], [-1.252, 3.483, 12.1], [-3.645, 7.627, 12.095], [3.532, 3.482, 12.095], [1.139, 7.632, 12.092], [-1.197, 2.067, 14.283], [-3.58, 6.204, 14.271], [3.601, 2.066, 14.275], [1.2, 6.21, 14.256], [1.242, 3.493, 14.302], [-1.159, 7.646, 14.301], [6.035, 3.488, 14.33], [3.628, 7.641, 14.298], [1.161, 0.638, 14.317], [-1.226, 4.778, 14.304], [5.944, 0.636, 14.306], [3.567, 4.777, 14.299], [2.392, -0.012, 16.536], [0.031, 4.151, 16.499], [7.176, -0.042, 16.497], [4.773, 4.144, 16.513], [0.03, 1.367, 16.47], [-2.348, 5.462, 16.457], [4.854, 1.37, 16.47], [2.429, 5.491, 16.41], [2.335, 2.721, 16.43], [-0.049, 6.925, 16.426], [7.136, 2.773, 16.548], [4.779, 6.964, 16.419], [7.088, 6.409, 19.026], [5.558, 9.139, 19.093], [3.889, 6.355, 18.918], [3.89, 11.854, 19.182], [2.341, 9.162, 19.25], [10.376, 6.338, 18.918], [0.786, 11.861, 19.271], [8.71, 9.141, 19.032], [7.146, 11.993, 18.956], [0.733, 11.882, 22.168], [3.943, 6.37, 22.032], [-2.45, 11.884, 22.05], [2.336, 9.124, 22.15], [0.74, 6.372, 21.979], [3.939, 11.885, 22.116], [-0.859, 9.121, 22.052], [7.126, 6.345, 22.047], [5.527, 9.124, 22.109], [2.36, 14.639, 25.113], [5.548, 9.116, 25.113], [-0.829, 14.639, 25.113], [3.954, 11.878, 25.113], [2.36, 9.116, 25.113], [5.548, 14.639, 25.113], [0.765, 11.878, 25.113], [8.737, 9.116, 25.113], [7.143, 11.878, 25.113], [5.394, 7.185, 27.812], [3.799, 9.947, 27.812], [2.205, 7.185, 27.812], [2.205, 12.709, 27.812], [0.61, 9.947, 27.812], [8.582, 7.185, 27.812], [-0.984, 12.709, 27.812], [6.988, 9.947, 27.812], [5.394, 12.709, 27.812]]}, "structure_relaxed_by_DFT": {"cell_angstrom": [[9.567, 0.0, 0.0], [-4.783, 8.285, 0.0], [0.0, 0.0, 33.312]], "elements": ["Nb", "Nb", "Nb", "Nb", "Si", "Si", "Si", "Si", "Si", "Si", "Si", "Si", "Nb", "Nb", "Nb", "Nb", "Si", "Si", "Si", "Si", "Si", "Si", "Si", "Si", "Nb", "Nb", "Nb", "Nb", "Si", "Si", "Si", "Si", "Si", "Si", "Si", "Si", "Nb", "Nb", "Nb", "Nb", "Si", "Si", "Si", "Si", "Si", "Si", "Si", "Si", "Nb", "Nb", "Nb", "Nb", "Si", "Si", "Si", "Si", "Si", "Si", "Si", "Si", "Nb", "Nb", "Nb", "Nb", "Si", "Si", "Si", "Si", "Si", "Si", "Si", "Si", "In", "In", "In", "In", "In", "In", "In", "In", "In", "In", "In", "In", "In", "In", "In", "In", "In", "In", "In", "In", "In", "In", "In", "In", "In", "In", "In", "In", "In", "In", "In", "In", "In", "In", "In", "In"], "positions_angstrom": [[1.197, 2.074, 5.577], [-1.195, 6.216, 5.577], [5.98, 2.074, 5.577], [3.588, 6.216, 5.577], [3.56, 0.678, 5.501], [1.168, 4.82, 5.501], [8.343, 0.678, 5.501], [5.952, 4.82, 5.501], [-1.166, 3.471, 5.5], [-3.558, 7.613, 5.5], [3.618, 3.471, 5.5], [1.226, 7.613, 5.5], [-1.196, 2.073, 7.74], [-3.588, 6.215, 7.74], [3.588, 2.073, 7.74], [1.196, 6.215, 7.74], [1.266, 3.479, 7.698], [-1.125, 7.622, 7.698], [6.05, 3.479, 7.698], [3.658, 7.622, 7.698], [1.125, 0.667, 7.698], [-1.267, 4.809, 7.698], [5.908, 0.667, 7.698], [3.516, 4.809, 7.698], [2.392, 0.0, 9.91], [0.0, 4.142, 9.91], [7.175, 0.0, 9.91], [4.783, 4.142, 9.91], [0.0, 1.315, 9.91], [-2.392, 5.458, 9.91], [4.783, 1.315, 9.91], [2.392, 5.458, 9.91], [2.392, 2.828, 9.91], [0.0, 6.97, 9.91], [7.175, 2.828, 9.91], [4.783, 6.97, 9.91], [1.196, 2.066, 12.111], [-1.194, 6.21, 12.108], [5.98, 2.071, 12.113], [3.589, 6.214, 12.105], [3.643, 0.654, 12.097], [1.256, 4.79, 12.091], [8.429, 0.658, 12.106], [6.039, 4.785, 12.106], [-1.251, 3.483, 12.106], [-3.643, 7.633, 12.103], [3.534, 3.488, 12.102], [1.139, 7.639, 12.095], [-1.2, 2.071, 14.3], [-3.581, 6.206, 14.272], [3.603, 2.073, 14.279], [1.197, 6.212, 14.251], [1.254, 3.504, 14.302], [-1.16, 7.653, 14.292], [6.042, 3.487, 14.346], [3.626, 7.638, 14.302], [1.144, 0.645, 14.324], [-1.231, 4.776, 14.307], [5.933, 0.637, 14.318], [3.554, 4.784, 14.302], [2.387, -0.007, 16.495], [0.04, 4.163, 16.478], [7.173, -0.051, 16.484], [4.766, 4.154, 16.495], [0.025, 1.392, 16.508], [-2.339, 5.46, 16.472], [4.872, 1.398, 16.504], [2.427, 5.508, 16.449], [2.318, 2.689, 16.443], [-0.069, 6.925, 16.422], [7.136, 2.756, 16.627], [4.786, 6.972, 16.432], [7.054, 6.416, 18.976], [5.533, 9.124, 19.063], [3.868, 6.351, 18.86], [3.898, 11.874, 19.159], [2.328, 9.17, 19.215], [10.396, 6.331, 18.837], [0.782, 11.895, 19.242], [8.688, 9.152, 18.998], [7.155, 11.992, 18.895], [0.713, 11.883, 22.163], [3.921, 6.358, 21.975], [-2.464, 11.878, 21.987], [2.325, 9.105, 22.144], [0.717, 6.363, 21.854], [3.924, 11.88, 22.117], [-0.859, 9.123, 22.012], [7.11, 6.346, 21.99], [5.503, 9.119, 22.078], [2.362, 14.649, 25.076], [5.551, 9.126, 25.076], [-0.827, 14.649, 25.076], [3.957, 11.887, 25.076], [2.362, 9.126, 25.076], [5.551, 14.649, 25.076], [0.768, 11.887, 25.076], [8.74, 9.126, 25.076], [7.146, 11.887, 25.076], [5.396, 7.195, 27.776], [3.802, 9.957, 27.776], [2.207, 7.195, 27.776], [2.207, 12.718, 27.776], [0.613, 9.957, 27.776], [8.585, 7.195, 27.776], [-0.982, 12.718, 27.776], [6.991, 9.957, 27.776], [5.396, 12.718, 27.776]]}, "work_of_adhesion_is_capped": "The calculated work to part is larger than the metal's own work of cohesion, so the work of adhesion is the latter. The work to part is the interface's, and a margin of under about 0.1 J/m² doesn't settle which would break first.", "run_times": ["search of a film's placings with PET-MAD (108 atoms): 148 s on 16 vCPUs (AMD EPYC).", "r²SCAN+rVV10 relaxation of a slab, 5 runs (36 to 108 atoms): 38 to 375 s each on 16 vCPUs (AMD EPYC)."]}